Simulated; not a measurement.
{"formula": "Si3N4", "space_group": "Fd-3m", "property": "sound speeds, the Debye temperature, and rough estimates of the thermal conductivity", "method": {"name": "Christoffel's equation for sound, starting from the crystal as relaxed in vdW-DF-cx", "program": "VASP 6.6.1", "run_in": "vdW-DF-cx", "by_quantity": ["Debye temperature, longitudinal speed of sound, transverse speed of sound: vdW-DF-cx, from the elastic constants"], "in_general": "The elastic constants, from strained cells in the ground state's own method, give the speeds and the Debye temperature. Cahill's model gives the conductivity of a glass, and Slack's formula a rough one for the crystal, with no scattering calculated and the anharmonicity guessed from Poisson's ratio. In our test on 51 measured crystals, with r²SCAN's elastic constants, Slack's was typically off by a factor of 2.6, either way. The ground state's own program gives the stresses. Our own scripts fit the elastic constants to them, and apply the published formulas."}, "structure": {"origin_choice": 2, "cell": {"a": 7.764}, "sites": [["Si", "8a", 0.125, 0.125, 0.125], ["Si", "16d", 0.5, 0.5, 0.5], ["N", "32e", 0.2574, 0.2574, 0.2574]], "relaxed_in": "vdW-DF-cx", "starting_structure": "a calculated one from the Open Quantum Materials Database"}, "values": {"longitudinal_sound_speed_of_a_polycrystal_in_km/s": 12.68, "shear_sound_speed_of_a_polycrystal_in_km/s": 7.97, "Debye_mean_of_the_sound_speeds_in_km/s": 8.69, "highest_sound_speed_in_any_direction_in_km/s": 13.67, "lowest_sound_speed_in_any_direction_in_km/s": 6.52, "acoustic_impedance_of_a_polycrystal_in_MRayl": 50.5, "Debye_temperature_from_the_elastic_constants_in_K": 1274, "least_lattice_thermal_conductivity_at_300_K_by_Cahill's_model_in_W/(m_K)": 1.83, "lattice_thermal_conductivity_at_300_K_by_Slack's_formula_in_W/(m_K)": 114.0}, "notes_on_the_results": {"notes": ["Sound, from the elastic constants by VASP's vdW-DF-cx: in a polycrystal 12.68 km/s lengthwise and 7.97 in shear, from a bulk modulus of 303 GPa, a shear modulus of 253 GPa and a density of 3.98 g/cm³. Its acoustic impedance is 50.5 MRayl.", "The three waves' speeds in km/s are 11.52, 9.12 and 9.12 along a. Over all directions they range from 6.52 to 13.67.", "Debye temperature: 1274 K, from a mean speed of 8.69 km/s, which is over the single crystal's directions and weights the slowest waves most.", "Cahill's model gives 1.83 W/(m K) at 300 K for the conductivity that its lattice would have as a glass, which is roughly the least that it could have.", "Slack's formula gives 110 W/(m K) at 300 K, for 14 atoms in the primitive cell and a Grüneisen parameter of 1.19, which is only guessed from Poisson's ratio, 0.17. No scattering of phonons was calculated."]}, "run_times": {"this_calculation": ["The learned potential PET-OMat, finite-difference Hessian to precondition DFT's relaxation, 2 runs (14 atoms): 7 to 8 s each on 4 vCPUs (AMD EPYC).", "VASP, vdW-DF-cx relaxation in a fixed cell for the elastic constants, 2 runs (14 atoms, 6×6×6 k-mesh, 3 steps): 88 s to 2.2 min each on 16 vCPUs (AMD EPYC).", "Together these used 59 vCPU-minutes."]}}